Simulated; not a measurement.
{"formula": "NbRuB", "space_group": "P-62m", "property": "orbital make-up of the electronic states", "method": {"name": "r²SCAN, with Löwdin's projections of the states", "program": "our DFT code", "known_error": "In our tests on 61 crystals, our DFT code and VASP agreed within 0.05 eV on a centre and 1 point on a share nine times in ten, but another choice of orbitals often changes a share by 10 to 60% of itself, and typically moves a centre by 0.1 eV, or by 0.3 for an early metal's d and 0.7 for a metal's p."}, "notes": ["Our DFT code projects the states on free atoms' orbitals, made orthogonal by Löwdin's method, and our own script averages over energy, so counts and shares are approximate.", "A shell's centre is the mean energy of the middle 80% of its filled states, over all its element's atoms, and its marks are the means around their 10% and 90% points. Its count includes its share of the bonds, so a formally empty shell has one too.", "Energies are from the Fermi level, and states are counted down to −12 eV, or −17 for Nb 4d and B 2p. A shell may have gaps between its marks, so its centre is a mean and needn't be a level. Weight in a distant band can pull a mark far out, and the centre too.", "Densities of states are of both spins, and are converged to about 5%, except beside narrow peaks and in dips. Those at the Fermi level are averaged over about 0.1 eV, so beside a steep edge they take in its tail.", "The rest of the states lies in shells that aren't named, such as most elements' outer s, or in no orbital, as between the atoms. Most metals' empty p shells aren't projected on, so their neighbours' counts and shares take in part of that weight."], "caution": "The crystal's structure or ground state is in some doubt; see the notes after the results.", "structure": {"cell": {"a": 6.273, "c": 3.231}, "sites": [["Nb", "3f", 0.4123, 0, 0], ["Ru", "3g", 0.755, 0, 0.5], ["B", "1a", 0, 0, 0], ["B", "2d", "1/3", "2/3", 0.5]], "relaxed_in": "r²SCAN", "starting_structure": "a guess, made by putting other elements into another crystal's structure, and relaxing or resizing it with learned potentials"}, "values": {"filled_shells": {"Nb 4d": {"electrons_per_atom": 4.0, "centre_eV": -3.54, "lower_mark_eV": -7.1, "upper_mark_eV": -1.1}, "Ru 4d": {"electrons_per_atom": 7.1, "centre_eV": -3.73, "lower_mark_eV": -6.4, "upper_mark_eV": -1.5}, "B 2p": {"electrons_per_atom": 2.5, "centre_eV": -4.09, "lower_mark_eV": -6.4, "upper_mark_eV": -1.6}}, "states_at_the_fermi_level_per_eV_per_atom": 0.55, "mean_states_per_eV_per_atom_in_ranges_from_the_fermi_level": {"−1.5 to 0 eV": 0.3, "−0.3 to 0 eV": 0.45, "0 to 0.3 eV": 0.69, "0 to 1.5 eV": 0.69}, "shares_at_the_fermi_level_percent": {"Ru 4d": 43, "Nb 4d": 42, "B 2p": 10, "the rest": 5}, "states_at_the_fermi_level_per_eV_per_atom_of_its_element": {"Nb 4d": 0.69, "Ru 4d": 0.72, "B 2p": 0.17}}, "ground_state": {"method": "r²SCAN", "program": "our DFT code", "energy_above_hull_meV_per_atom": 51, "magnetic_order": "ferromagnetic", "kind_of_order_is_decided_in_this_method": false}, "notes_on_the_results": {"notes": ["Within 1.5 eV of the Fermi level the density of states, per eV and atom and averaged over about 0.1 eV, is highest (0.93) at +0.60 eV. It stays above half of that from −0.13 to +1.03 eV. Within 1.5 eV of the Fermi level it is lowest (0.16) at −0.70 eV.", "The remaining notes are on the crystal's structure and ground state.", "Another structure of this formula, one from the Materials Project in space group Pmma, lies 42 meV per atom below the crystal.", "The magnetic order is undecided, since the lowest states are too close to rank with confidence. DFT often gives a metal weak moments that the real one lacks, so this one's may not be real."]}, "run_times": {"this_property": ["Our DFT code, r²SCAN single point with density of states, 2 runs (9 atoms, 2,880-point k-mesh for the density of states, spin-polarised): 29 s (539 k-points) and 97 s (1,700 k-points) on 16 vCPUs."]}}